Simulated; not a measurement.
{"material": "amorphous Al₄₃Mg₂₃Si₁₈B₁₆ oxynitride with 47% N", "nominal_atomic_percent": {"Al": 19.6, "B": 7.29, "Mg": 10.48, "N": 25.58, "O": 28.85, "Si": 8.2}, "how_its_cells_were_made": "The learned potential PET-MAD-S 1.6 cooled 6 melts of about 101 atoms (starting temperature 3700 to 4300 K) at 100 to 120 K/ps, with its pressure corrected to DFT's, to 45% of their starting temperature, and then to 300 K in a few ps. VASP, in r²SCAN+rVV10 without spin, then relaxed each glass's atoms and volume at 0 K. Springs kept the hot anions from pairing. So fast a quench leaves more disorder than a real glass has, and the composition may really crystallise or unmix.", "caution": "Some of these results are doubtful; see the notes after them.", "cells": 6, "density": {"method": "The volume that VASP's r²SCAN+rVV10 gave after the learned potential's quench.", "known_error": "It was 4% from the measured density (root mean square) in 45 oxide glasses and dense films.", "g_per_cm3": 2.82}, "thermal_conductivity": {"method": "Calculated by the harmonic theory of Allen and Feldman, in r²SCAN+rVV10 without spin, by our plane-wave PAW DFT code. That relaxed each cell's atoms again at its volume, to 0.003 eV/Å, and found its force constants by perturbation theory, at 500 eV and Γ. They were interpolated to 4×4×4 wavevectors, with the long-ranged forces of the Born charges. A mode's diffusivity sums its couplings to the others by the heat flux, and we gave that sum's delta function a Gaussian's standard deviation of 1.5 to 1.6 meV, which is four spacings of the lower half of the modes. The modes have Bose–Einstein statistics, and the structure is frozen at every temperature. Anharmonicity, the long free paths of sound waves, any electrons' heat and a film's interfaces are left out.", "known_error": "It usually reads low, and it failed its check on films. For about 55 bulk oxide glasses at room temperature, it gave a median 0.8 of the measured value, and 0.65 to 1.1 for eight in ten. About a quarter of those were measured as diffusivities, which we multiplied by our own heat capacities. For 19 oxide and nitride films the median was 0.8 too, but that range was 0.5 to 1.6, and it predicted the changes between one laboratory's films no better than assuming none. In–Zn and In–Ga–Zn oxides read 0.45 to 0.75, and no oxide of Hf or Zr could be checked. Other temperatures are nearly unchecked, and the cold values can be much lower still, as Si₃N₄'s was at 100 K.", "numerical_tests": "In tests on three to fourteen oxide cells each, other k-points, a higher cutoff or HSE06 moved the value at 300 K by under 2%. Twice the atoms moved Al₂O₃'s by 2%, and SiO₂'s by −1 ± 8%. VASP's force constants, with our own sum, agreed within 3% in two cells.", "cautions": ["Some of these results are doubtful; see the notes after them."], "at_300_k_w_per_m_k": 1.21, "its_standard_error_over_the_cells": 0.01, "by_cell_at_300_k_w_per_m_k": {"1": 1.2, "2": 1.21, "3": 1.24, "4": 1.18, "5": 1.23, "6": 1.18}, "thermal_diffusivity_at_300_k_mm2_per_s": 0.535, "by_temperature_w_per_m_k": {"100 K": 0.499, "150 K": 0.77, "200 K": 0.966, "250 K": 1.11, "300 K": 1.21, "400 K": 1.34, "500 K": 1.41, "600 K": 1.46}, "notes_on_the_results": {"cautions": ["In cell 5, some interpolated modes away from Γ are imaginary, and are left out.", "In cells 3, 5 and 6, halving or doubling the Gaussian changes the value at 100 K by 11 to 13%."]}}, "minimum_thermal_conductivity": {"method": "Cahill and Pohl's formula, for comparison, with the speeds of sound from Voigt's averages of VASP's r²SCAN+rVV10 elastic constants. For those a learned potential proposed how the ions follow a strain.", "known_error": "For about 75 oxides and nitrides, the value at 300 K was a median 1.0 times the measured one, and 0.7 to 1.6 for eight in ten. Such cells' Young's moduli average about a fifth under the measured ones, so the speeds are probably a tenth low.", "longitudinal_and_transverse_speeds_km_per_s": [8.2, 4.53], "at_300_k_w_per_m_k": 1.4, "at_high_temperature_w_per_m_k": 1.9}, "thermodynamics": {"method": "Our harmonic sums over the same r²SCAN+rVV10 modes of our DFT code, at constant volume.", "known_error": "They weren't checked against measurements. They leave out anharmonicity, expansion, the glass transition and the configurational entropy.", "heat_capacity_j_per_g_k": {"100 K": 0.234, "150 K": 0.41, "200 K": 0.565, "250 K": 0.694, "300 K": 0.799, "400 K": 0.951, "500 K": 1.05, "600 K": 1.11}, "vibrational_entropy_at_300_k_j_per_k_and_mole_of_atoms": 12.7, "zero_point_energy_mev_per_atom": 99.1}, "vibrations": {"method": "Our sums over the same harmonic r²SCAN+rVV10 modes and Allen–Feldman diffusivities of our DFT code, with the cells pooled. A participation ratio is 1 where all atoms share a mode's energy equally.", "known_error": "They weren't checked against measurements. In four cells of various glasses, VASP's wavenumbers agreed within about 5 cm⁻¹ (root mean square). So small a cell describes the lowest band poorly, and overstates a localised mode's participation ratio.", "columns": ["per cent of the modes", "their mean diffusivity in mm²/s", "per cent of the conductivity at 300 K", "their mean participation ratio at Γ", "per cent of the infrared intensity at Γ, by the Born charges of every cell"], "by_wavenumber_per_cm": {"0 to 100": [2.2, 1.419, 9.4, 0.3, 0.4], "100 to 200": [10.7, 0.743, 23.1, 0.41, 1.6], "200 to 300": [14.1, 0.661, 25.2, 0.44, 3.5], "300 to 400": [13.5, 0.574, 18.8, 0.46, 6.1], "400 to 500": [11.6, 0.432, 10.5, 0.45, 7.6], "500 to 600": [10.5, 0.317, 5.9, 0.39, 9.9], "600 to 700": [9.7, 0.234, 3.3, 0.32, 12.4], "700 to 800": [8.0, 0.192, 1.8, 0.23, 13.6], "800 to 900": [6.8, 0.187, 1.1, 0.17, 14.2], "900 to 1000": [5.0, 0.16, 0.6, 0.11, 8.0], "1000 to 1100": [3.0, 0.113, 0.2, 0.08, 5.5], "1100 to 1200": [1.9, 0.124, 0.1, 0.05, 5.5], "1200 to 1300": [1.5, 0.078, 0.0, 0.04, 4.3], "1300 to 1400": [0.9, 0.062, 0.0, 0.03, 3.8], "1400 to 1500": [0.3, 0.146, 0.0, 0.04, 1.1], "1700 to 1800": [0.1, 0.075, 0.0, 0.03, 0.6], "1800 to 1900": [0.1, 0.029, 0.0, 0.02, 1.2], "1900 to 2000": [0.1, 0.028, 0.0, 0.02, 0.7]}}, "dielectric_response": {"method": "Perturbation theory in r²SCAN+rVV10 by our DFT code, on a shifted 2×2×2 mesh, with the ions' part from the harmonic modes at Γ. One soft mode can dominate that part in a cell, so these are medians over every cell.", "known_error": "These weren't themselves checked against measurements. In 356 oxide cells both constants were a median 2% above those of a method in VASP, whose static constant erred by about 25% against measured oxides. That one was 1.6 to 1.8 times too high for five of nine films with much La or Zr, and only 0.4 to 0.6 of the four highest measured constants, those of Nb₂O₅, SrTa₂O₆, LaLuO₃ and a bismuth borate.", "electronic_dielectric_constant": 3.26, "static_dielectric_constant": 8.48, "mean_born_charges_e": {"Al": 2.64, "B": 1.84, "Mg": 2.05, "N": -2.19, "O": -1.92, "Si": 3.05}}, "notes_on_the_results": {"caution": ["In these cells, as last relaxed in r²SCAN+rVV10 by our DFT code, boron has only two neighbours within 2 Å at 7 of 44 sites. The learned potential's fast quench often leaves such atoms, which a real glass needn't have. In r²SCAN+rVV10, cells with them typically have a harmonic mode at 1,800 to 2,100 cm⁻¹, which cells without them lack."]}, "run_times": ["r²SCAN+rVV10 relaxation, perturbation theory with a field and Allen–Feldman sums in our DFT code, 6 runs (99 to 103 atoms): 297 to 409 s each on 16 vCPUs (AMD EPYC)."]}